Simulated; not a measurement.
{"formula": "SrLa2Ag6", "space_group": "P6/mmm", "property": "optical response and colour of a metal", "method": {"name": "r²SCAN", "program": "dft", "known_error": "In our tests on 21 metals, its reflectance near 633 nm missed the measured one by 4 percentage points in the median, but by 19 to 28 in copper, TiN and AuAl₂, and in an earlier test by 38 in VN."}, "notes": ["The spectrum is that of independent particles, without local fields or spin–orbit coupling. The free electrons' damping isn't calculated, but taken as 0.1 eV. The transitions between bands are smeared by 0.1 eV, and their lifetimes, which would smooth peaks and dips, are left out.", "A reflectance is a flat surface's at normal incidence, and the colour is that of its mirror reflection in daylight. They and ε are means over polarisations. The film is free-standing and has that mean ε, and the sunlight is AM1.5G. The sphere is far smaller than the wavelength, and a value for a range is a mean over photon energy.", "r²SCAN puts the filled d bands of Ag too high, so any transitions from them begin too low, in a true metal by some tenths of an eV. r²SCAN misplaces the f levels of La, so the transitions from or to them are unreliable.", "The lowest plasmon is taken as the first energy at which ε₁ rises through zero with an ε₂ under 2, or under 5 if that zero is sharp. The strongest peak of energy loss can lie far higher. Over 8 eV ε₁ often grazes zero, so the plasmon can be many eV wide, and another zero could have counted. Its energy hasn't been tested against measurement."], "values": {"unscreened_plasma_energy_of_free_electrons_eV": 4.22, "least_unscreened_plasma_energy_over_polarisations_eV": 3.59, "polarisation_of_plasmon_and_onset": "across c", "lowest_plasmon_eV": 9.75, "interband_onset_eV": null, "reflectance_percent": {"450 nm": 47, "550 nm": 61, "633 nm": 64, "650 nm": 65}, "permittivity_at_633_nm": {"ε1": -8.0, "ε2": 10}, "interband_ε2": {"0.5 eV": 60, "0.75 eV": 41, "1 eV": 36, "1.25 eV": 28, "1.5 eV": 16, "2 eV": 9.6, "3 eV": 5.7, "5 eV": 5.4}, "plasmonic_quality_−ε1/ε2_at_633_nm": 0.8, "colour_CIELAB": {"L*": 82, "a*": -4, "b*": 11, "C*": 12}, "sunlight_absorbed_by_an_opaque_piece_percent": 34, "daylight_through_a_10_nm_film_percent": 41, "width_of_hyperbolic_range_eV": 0.0, "absorption_of_a_small_sphere_in_water_um2_per_um3": {"400 to 700 nm": 36, "700 to 1350 nm": 5.0}, "mean_interband_ε2_from_800_to_2500_nm": 35}, "structure": {"cell": {"a": 8.297, "c": 3.816}, "sites": [["Sr", "1a", 0, 0, 0], ["La", "2c", "1/3", "2/3", 0], ["Ag", "6k", 0.3342, 0, 0.5]], "relaxed_in": "r²SCAN", "starting_structure": "a calculated one from the Alexandria database"}, "ground_state": {"method": "r²SCAN", "program": "dft", "energy_above_hull_meV_per_atom": 22, "magnetic_order": "none"}, "notes_on_the_results": {"notes": ["The free electrons' plasma energy is 4.22 eV (4.5 across c and 3.6 along c). The plasmon is given for light polarised across c, where the crystal conducts best. That polarisation's ε₁ first rises through zero at 3.76 eV, but with an ε₂ of 3.8 that is too damped to count as a plasmon. With such a loss a zero counts only if its width is under a fifth of its energy, and this one's width is 1.74 eV. The lowest zero that is sharp, or has little loss, is the plasmon at 9.75 eV. By axis, the lowest plasmons are: none under 8 eV (a zero at 3.76 eV is too damped) across c and 4.26 eV along c.", "Up to 8 eV, the mean ε₂ of the transitions between bands has a local peak of 5.6 at 5.1 eV. For light polarised across c, the ε₂ of the transitions between bands is already over 1 at 0.3 eV, the lowest energy that is looked at, so no onset is given. A clear window, in which it stays under 1 just above the plasmon, is looked for only where the plasmon lies under 5 eV.", "At 633 nm, depending on the polarisation, it reflects 67% across c and 57% along c, a contrast of 10 points.", "Between 0.5 and 5 eV, a small sphere of it in water absorbs with its most prominent peak at 4.08 eV, where its cross-section for each volume is 66 μm² per μm³ and ε is −1.1 + 3.7i for the polarisation that absorbs most. The sphere's plasmon needs ε₁ near −3.5 and a small ε₂.", "From 3.77 eV to 4.26 eV, ε₁ is negative for one polarisation and positive for another, and that is the widest of several such stretches. But to count as hyperbolic it has to be larger in size than ε₂ in both, and no such range is 0.05 eV wide. Within that stretch it comes nearest at 4.21 eV, where ε is 0.51 + 4.1i across c and −0.42 + 3.3i along c."]}, "run_times": {"this_property": ["r²SCAN single point with independent-particle optics (9 atoms, 324 k-points, 169 bands, k·p interpolation between the k-points): 1.8 min on 4 vCPUs (AMD EPYC)."]}}